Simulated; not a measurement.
{"title": "CBr₄(g) → CBr₃* + Br*, at two top atoms that face each other across a trough (bare Al and bare N) on AlN(10-10)", "sort": "dissociative adsorption", "process": "epitaxy on AlN from the vapour, or its doping, pretreatment or contamination", "equation": "CBr₄(g) → CBr₃* + Br*", "surface": "AlN(10-10): the unreconstructed m-plane. It is clean. The site is two top atoms that face each other across a trough (Al and N), which are bare. In the equation, * marks a group on the surface.", "molecules": ["carbon tetrabromide"], "series": [{"series": "dissociative adsorption, as the reaction changes (crystal: AlN; face: (10-10); cover of the other sites: none; at two top atoms that face each other across a trough (bare Al and bare N))", "what_changes": "the reaction", "here": "CBr₄(g) → CBr₃* + Br*"}, {"series": "dissociative adsorption, as the crystal changes (reaction: CBr₄(g) → CBr₃* + Br*; face: (10-10); cover of the other sites: none; site: two top atoms that face each other across a trough)", "what_changes": "the crystal", "here": "AlN, at two top atoms that face each other across a trough (bare Al and bare N)"}, {"series": "dissociative adsorption, as the site changes (reaction: CBr₄(g) → CBr₃* + Br*; crystal: AlN; face: (10-10); cover of the other sites: none)", "what_changes": "the site", "here": "at two top atoms that face each other across a trough (bare Al and bare N)"}], "method": {"slab": "The slab has 6 atomic layers, and was built at the bulk's r²SCAN+rVV10 lattice constants. Its lowest two layers are held, as is the underside's ending of H. The top's reconstruction and cover were chosen, and weren't tested against others. For this record DFT relaxed all but the 48 held atoms of the slab's 112 (Al₄₈N₄₈H₁₆), in a periodic cell of 12.42 by 9.95 Å at 90° (1.23 nm²) that is 25 Å high. Any DFT that went into making the slab beforehand, as for its lattice constants, was done in our DFT code, another plane-wave PAW code.", "dft": "Plane-wave PAW DFT in VASP 6.6.1, with a cutoff of 500 eV, a 2×2 mesh of k-points shifted from Γ by 0.5 and 0.5 of a step, Gaussian smearing of 0.02 eV and a dipole correction. Each gas is one molecule in a box, at the same cutoff. The PAW datasets are VASP's Al, Br_GW, C_GW_new, H_GW and N_GW_new, whose projectors are applied in real space on slabs. Structures were converged on r²SCAN+rVV10's own forces, to 0.03 eV/Å unless a doubt says otherwise, by our optimiser, in which a learned potential only chooses the next point, or for some of this step's minima by a preconditioned L-BFGS on DFT's forces alone. Each energy is then a single point from a fresh start, with its total moment held at a whole number. Where a closed shell on a slab had orbitals that polarise easily, or a narrow gap, a start with opposed moments was tried too, and a triplet if that won, if the gap was narrow or, in r²SCAN+rVV10, if one atom had filled and empty levels close together. A molecule with a small gap was tried at other total moments. Other methods began from r²SCAN+rVV10's moments, and on a slab kept an open shell's total. The lowest state is given, and that search can miss a lower one. The values in HSE06-D3(BJ), rev-vdW-DF2 and RPBE are such single points on r²SCAN+rVV10's structures, and not those methods' own minima or saddles. RPBE has no dispersion term, so can put a state that dispersion binds, as it does a large adsorbed molecule, far too high. Short launches in RPBE start each run, seed its spins, and print the charges of r²SCAN+rVV10's orbitals, which they then hold still. Their energies and forces, of which VASP can warn, aren't used.", "search": "Paths were searched with the potential PET-MAD (PET-MAD-S 1.6, learned from r²SCAN without spin), with D3(BJ) added. From 2 choices of reacting atoms it relaxed 94 poses with the bonds half made, tried to climb from 4 of them to saddles, and drove the bonds from 10 other starts, and found 7 paths, repeats included. The choices were of these sorts: CBr₃ goes to the Al atom and Br to the N atom; CBr₃ goes to the N atom and Br to the Al atom. 2 of the lowest paths were then tried in DFT. The record gives one that runs downhill from the gas if there is one, and otherwise the lowest, preferring those without side reactions. Each saddle has a negative curvature in DFT, and was followed down on both sides. A lower path, or another reaction altogether, may exist. Any barrier between the gas and the path's start wasn't searched for in DFT.", "zero_point_terms": "They are harmonic, from the vibrations of 13 atoms at and around the reacting bonds, with all the others held. Each is for r²SCAN+rVV10's own states, and needn't suit a method whose value is between others. DFT's are from central differences of 0.03 Å, which soften the turning of an X–H, so that a free H₂'s or HF's reads up to about 200i cm⁻¹. "}, "known_errors": ["This sort of step missed our check against measurements. Against 3 measured activation energies of hydrides' and HCl's sticking on Si(001) and Ge(001), with zero-point terms added and the lowest of our mechanisms for each, r²SCAN+rVV10 was off by 0.33 eV on average (98% of their mean size), and too low in each. On the same structures the error was 0.26 eV (77%) in HSE06-D3(BJ), 0.21 eV (62%) in rev-vdW-DF2, 0.19 eV (57%) in RPBE. An apparent activation energy of sticking is only a rough measure of the saddle's energy from the gas. These checks, and any counts of repeated searches, are from calculations in our DFT code, another code. On our DFT code's structures for 81 cases, VASP's barriers and energies differed from that code's by a mean 0.016 eV in r²SCAN+rVV10 (1.4% of their mean size), by 0.009 eV or less in HSE06-D3(BJ) and RPBE (under 1%), and by 0.031 eV in rev-vdW-DF2 (3%). In the 38 quickest of 64 cases that were repeated whole, r²SCAN+rVV10's values differed by a median 0.013 eV (1%). But three of those searches ended with another path or site, and had values up to fourfold, or 1.5 eV, apart.", "In 94 random steps of this kind, a second search with two to four times the tries found a path more than 0.1 eV lower, or one with no barrier, in 6, where barriers averaged 1.0 eV. Six slower ones hadn't ended, and neither search can find a mechanism that wasn't among its routes.", "In our DFT code, a finer k-mesh moved barriers and reaction energies by under 0.01 eV on average (under 1%), and by 0.17 eV at most.", "Energies are electronic ones, extrapolated to no smearing, with no zero-point, thermal or entropy terms and no spin–orbit coupling. They hold for this slab and coverage, and the slab's size wasn't varied for this case."], "doubts": ["Some of these results are doubtful; see the notes after them."], "reacting_bonds": {"site_and_mechanism": "CBr₃ goes to the N atom and Br to the Al atom", "bonds_to_form": ["C113–N14", "Br114–Al2"], "bonds_to_break": ["C113–Br114"]}, "outcome": "One saddle was found on the path.", "values": [{"quantity": "barrier, for a part of the step", "definition": "The energy of the saddle less that of the path's start.", "eV": {"r²SCAN+rVV10": 0.6, "HSE06-D3(BJ)": 0.84, "rev-vdW-DF2": 0.6, "RPBE": 0.4}, "agreement": "The slab's 3 methods with dispersion span 0.24 eV, or 40% of r²SCAN+rVV10's value.", "zero_point_term_to_add_eV": {"r²SCAN+rVV10": -0.02}}, {"quantity": "saddle's energy from the gas, for a part of the step", "definition": "The energy of the saddle less that of the reactants apart. It's negative where the saddle lies below the gas's level.", "eV": {"r²SCAN+rVV10": -0.7, "HSE06-D3(BJ)": -0.58, "rev-vdW-DF2": -0.7, "RPBE": 0.12}, "agreement": "The slab's 3 methods with dispersion agree on the sign, and span 0.12 eV, or 17% of r²SCAN+rVV10's value. RPBE, without dispersion, has the opposite sign to r²SCAN+rVV10.", "zero_point_term_to_add_eV": {"r²SCAN+rVV10": -0.01}}, {"quantity": "reverse barrier, for a part of the step, with further reactions"}, {"quantity": "adsorption energy", "definition": "The energy of the path's start less that of the reactants apart. It's negative where the gas binds, before it reacts. Only places near the reacting sites were searched.", "eV": {"r²SCAN+rVV10": -1.3, "HSE06-D3(BJ)": -1.42, "rev-vdW-DF2": -1.3, "RPBE": -0.28}, "agreement": "The slab's 3 methods with dispersion agree on the sign, and span 0.12 eV, or 9% of r²SCAN+rVV10's value. RPBE, without dispersion, has the same sign as r²SCAN+rVV10.", "zero_point_term_to_add_eV": {"r²SCAN+rVV10": 0.01}}, {"quantity": "reaction energy, with further reactions"}, {"quantity": "reaction energy to the lowest product found"}], "notes": ["Where two minima follow each other on the path, the saddle between them wasn't located. They can differ in conformation or in bonding.", "No rate is given, since the barrier or the vibrations that were calculated don't support one.", "HSE06-D3(BJ)'s exact exchange is on VASP's coarser grid (PRECFOCK = Fast). "], "states": {"about": "All of these are r²SCAN+rVV10's, unless a key names another method. An atom's number is its place in the cell, and a bonded neighbour is any atom within about 1.3 times the sum of the covalent radii, which at a saddle can be a mere contact. Energies count from the surface before the step, with any arriving gas far away. An imaginary wavenumber is from DFT's curvature along a direction that the optimiser's model gave, so its size is roughly a lower limit. Stiff vibrations are the harmonic ones above 1300 cm⁻¹, of the atoms around the reacting bonds alone. An atom's moment is that within its Voronoi cell. A slab's gap and edges are those of the whole thin slab at its k-points, surface states and underside included, so they aren't the material's own. Those points omit Γ, so they can overstate even the slab's gap, and serve only to compare states. Where a molecule has no bound empty level, its LUMO is a state of its box. The dipole is the whole cell's, and is positive where its positive end is on top. Bader's charges are from VASP's smooth valence density, in basins that critic2 found, and in tests lay up to 0.23 e from those of our DFT code (about 6% of Si's, and 10% of H's). ", "in_order": [{"state": "the surface before the step", "is": "a minimum", "bonded_neighbours_Å": {"Al2": "N6 1.76, N22 1.84, N23 1.84", "N14": "Al10 1.76, Al18 1.83, Al19 1.83"}, "bader_charges_e": {"Al2": 2.33, "N14": -2.32}, "gap_eV": {"r²SCAN+rVV10": 3.42, "HSE06-D3(BJ)": 4.17}, "band_edges_from_the_vacuum_eV": {"r²SCAN+rVV10": {"highest_filled": -5.84, "lowest_empty": -2.42}, "HSE06-D3(BJ)": {"highest_filled": -6.33, "lowest_empty": -2.16}}, "dipole_e_Å": 0.96}, {"state": "the arriving gas", "is": "a molecule of CBr₄", "lengths_Å": {"C113–Br114": 1.94}, "bonded_neighbours_Å": {"C113": "Br115 1.94, Br114 1.94, Br116 1.94, Br117 1.94", "Br114": "C113 1.94"}, "bader_charges_e": {"C113": 0.02, "Br114": -0.01}, "homo_lumo_gap_eV": {"r²SCAN+rVV10": 3.76, "HSE06-D3(BJ)": 4.82}}, {"state": "the path's start", "is": "a minimum", "energy_eV": -1.3, "lengths_Å": {"C113–N14": 4.82, "Br114–Al2": 2.63, "C113–Br114": 2.03}, "bonded_neighbours_Å": {"Al2": "N6 1.79, N22 1.84, N23 1.85, Br114 2.63", "N14": "Al10 1.76, Al18 1.83, Al19 1.83", "C113": "Br116 1.93, Br117 1.93, Br114 2.03, Br115 2.03", "Br114": "C113 2.03, Al2 2.63"}, "bader_charges_e": {"Al2": 2.37, "N14": -2.31, "C113": -0.06, "Br114": -0.13, "sum over the atoms from the gas": -0.32}, "gap_eV": {"r²SCAN+rVV10": 2.25, "HSE06-D3(BJ)": 3.09}, "dipole_e_Å": 1.01, "other_bonds_since_the_reactants": "Al1–Br115 formed"}, {"state": "the saddle", "is": "a saddle", "energy_eV": -0.7, "lengths_Å": {"C113–N14": 4.11, "Br114–Al2": 2.37, "C113–Br114": 3.05}, "angles_deg": {"Br114–C113–N14": 59, "C113–Br114–Al2": 125}, "bonded_neighbours_Å": {"Al2": "N6 1.80, N23 1.89, N22 1.91, Br114 2.37", "N14": "Al10 1.76, Al18 1.83, Al19 1.84", "C113": "Br116 1.85, Br117 1.85, Br115 1.87", "Br114": "Al2 2.37"}, "bader_charges_e": {"Al2": 2.39, "N14": -2.25, "C113": -0.1, "Br114": -0.73, "sum over the atoms from the gas": -0.36}, "gap_eV": {"r²SCAN+rVV10": 0.32, "HSE06-D3(BJ)": 0.34}, "dipole_e_Å": 1.4}, {"state": "intermediate 1", "is": "a minimum", "energy_eV": -1.5, "lengths_Å": {"C113–N14": 4.19, "Br114–Al2": 2.31, "C113–Br114": 5.18}, "bonded_neighbours_Å": {"Al2": "N22 1.87, N23 1.87, N6 1.87, Br114 2.31", "N14": "Al10 1.76, Al18 1.82, Al19 1.82", "C113": "Br117 1.87, Br115 1.93, Br116 1.93", "Br114": "Al2 2.31"}, "bader_charges_e": {"Al2": 2.39, "N14": -2.31, "C113": -0.07, "Br114": -0.79, "sum over the atoms from the gas": -0.92}, "moments_muB": {"cell": 2.0, "N6": 0.8, "C113": 0.67, "Br117": 0.12}, "gap_eV": {"r²SCAN+rVV10": 0.81, "HSE06-D3(BJ)": 1.73}, "dipole_e_Å": 1.02, "other_bonds_since_the_reactants": "Al9–Br115 and Al10–Br116 formed"}, {"state": "the path's end", "is": "a minimum", "energy_eV": -5.43, "lengths_Å": {"C113–N14": 1.25, "Br114–Al2": 2.52, "C113–Br114": 3.23}, "stiff_vibrations_per_cm": [1622], "bonded_neighbours_Å": {"Al2": "N6 1.85, N23 1.88, N22 1.92, Br114 2.52", "N14": "C113 1.25, Al18 1.98, Al19 1.99", "C113": "N14 1.25, Br115 1.92, Br117 1.92", "Br114": "Al2 2.52, Al3 2.63"}, "bader_charges_e": {"Al2": 2.38, "N14": -1.76, "C113": 0.88, "Br114": -0.8, "sum over the atoms from the gas": -0.75}, "gap_eV": {"r²SCAN+rVV10": 2.45, "HSE06-D3(BJ)": 3.41}, "dipole_e_Å": 0.86, "other_bonds_since_the_reactants": "Al3–Br114, N6–Al10, Al9–Br116 and Al10–Br116 formed, and Al10–N14 and C113–Br116 parted"}]}, "structures": {"about": "Positions in Å of the reacting groups and the atoms that hold them, with the vacuum along +z. The slab is periodic in its plane, so two bonded atoms may be printed a cell apart. The minima and saddles are r²SCAN+rVV10's.", "the path's start": "Al1 1.57 2.55 13.65; Al2 4.63 2.57 13.59; Al3 7.76 2.59 13.52; N6 4.67 4.36 13.67; Al9 1.55 -2.40 13.51; Al10 4.66 -2.39 13.50; N14 4.65 -0.64 13.72; Al18 3.12 -0.04 12.92; Al19 6.21 -0.04 12.96; N22 3.11 1.85 12.86; N23 6.20 1.86 12.90; C113 2.70 2.11 17.16; Br114 3.96 3.25 16.04; Br115 1.87 0.87 15.78; Br116 3.63 1.04 18.46; Br117 1.40 3.29 17.97", "the saddle": "Al1 1.57 2.61 13.52; Al2 4.67 2.56 13.76; Al3 7.74 2.58 13.54; N6 4.66 4.36 13.65; Al9 1.55 -2.42 13.47; Al10 4.66 -2.42 13.49; N14 4.65 -0.67 13.70; Al18 3.12 -0.04 12.93; Al19 6.21 -0.03 12.97; N22 3.12 1.86 12.91; N23 6.19 1.85 12.88; C113 3.46 -0.12 17.59; Br114 4.91 2.09 16.08; Br115 2.38 -0.43 16.10; Br116 4.89 -1.25 17.89; Br117 3.01 1.10 18.91", "the path's end": "Al1 1.55 2.55 13.54; Al2 4.75 2.72 13.72; Al3 7.69 2.57 13.70; N6 4.64 4.56 13.60; Al9 1.65 -2.44 13.69; Al10 4.54 -3.49 13.84; N14 4.67 -0.38 13.97; Al18 3.04 0.03 12.91; Al19 6.29 0.02 12.89; N22 3.18 1.92 12.94; N23 6.17 1.90 12.80; C113 4.64 -0.42 15.22; Br114 6.12 2.39 15.81; Br115 3.27 0.35 16.32; Br116 3.04 -3.20 15.80; Br117 5.96 -1.24 16.34"}, "notes_on_the_results": {"doubts": ["By the path's end, Al9–Br116 and Al10–Br116 formed, and C113–Br116 parted too. The equation doesn't show that, and the energies include it.", "A lower electronic state turned up at intermediate 1, and was relaxed there. The path itself was followed in a higher one.", "The total spin changes between the saddle and intermediate 1. The crossing between the spin states wasn't calculated, and may lie higher or slow the step.", "The total spin changes between intermediate 1 and the path's end. The crossing between the spin states wasn't calculated, and may lie higher or slow the step.", "In the lowest product the surface's own Al10–N14 parted too. The equation doesn't show that, and its energy includes it."]}, "run_times": ["relaxations with the learned potential PET-MAD and D3(BJ) (112 atoms): 27 s on 8 vCPUs (Intel Xeon).", "search for the step's paths with the learned potential PET-MAD and D3(BJ) (117 atoms): 3,945 s on 16 vCPUs (Intel Xeon).", "r²SCAN+rVV10 relaxation in VASP, with the learned potential PET-MAD choosing the steps, 5 runs (112 to 117 atoms): 487 to 23,362 s each on 32 vCPUs (AMD EPYC).", "r²SCAN+rVV10 single point in VASP, after a rough start in RPBE, 10 runs (112 to 117 atoms): 318 to 7,169 s each on 32 vCPUs (AMD EPYC, Intel Xeon).", "r²SCAN+rVV10 relaxation of a molecule in VASP, with the learned potential PET-MAD choosing the steps (5 atoms): 220 s on 8 vCPUs (Intel Xeon).", "r²SCAN+rVV10 single point of a molecule in VASP, after a rough start in RPBE (5 atoms): 391 s on 8 vCPUs (AMD EPYC).", "r²SCAN+rVV10 search for saddles and their ends in VASP, with the learned potential PET-MAD choosing the steps (117 atoms): 40,591 s on 32 vCPUs (AMD EPYC).", "rev-vdW-DF2 single point of a molecule in VASP, after a rough start in RPBE (5 atoms): 588 s on 8 vCPUs (AMD EPYC).", "RPBE single point of a molecule in VASP, after a rough start in RPBE (5 atoms): 205 s on 8 vCPUs (AMD EPYC).", "HSE06-D3(BJ) single point of a molecule in VASP, after a rough start in RPBE (5 atoms): 40 s on 8 vCPUs (AMD EPYC).", "rev-vdW-DF2 single point in VASP, after a rough start in RPBE, 5 runs (112 to 117 atoms): 312 to 2,927 s each on 16 vCPUs (AMD EPYC).", "RPBE single point in VASP, after a rough start in RPBE, 5 runs (112 to 117 atoms): 229 to 1,425 s each on 16 vCPUs (AMD EPYC, Intel Xeon).", "HSE06-D3(BJ) single point in VASP, after a rough start in RPBE, 6 runs (112 to 117 atoms): 1,467 to 33,738 s each on 32 vCPUs (AMD EPYC, Intel Xeon).", "rev-vdW-DF2 single point in VASP, after a rough start in RPBE (117 atoms): 581 s on 32 vCPUs (AMD EPYC).", "RPBE single point in VASP, after a rough start in RPBE (117 atoms): 412 s on 32 vCPUs (Intel Xeon).", "a single point in VASP, with no result as it passed its time limit: 54,004 s on 32 vCPUs (AMD EPYC).", "r²SCAN+rVV10 force constants by finite differences in VASP, 5 runs (112 to 117 atoms): 4,051 to 13,871 s each on 32 vCPUs (AMD EPYC).", "r²SCAN+rVV10 force constants by finite differences in VASP (5 atoms): 881 s on 8 vCPUs (AMD EPYC).", "search for the lowest product with the learned potential PET-MAD and D3(BJ) (117 atoms): 520 s on 16 vCPUs (AMD EPYC 9755).", "r²SCAN+rVV10 relaxation in VASP, by a preconditioned L-BFGS (117 atoms): 1,346 s on 32 vCPUs (Intel Xeon)."]}